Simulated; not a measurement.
{"formula": "C16H12Br2F2S2", "space_group": "P-1", "property": "refractive index and optical absorption", "method": {"name": "r²SCAN+rVV10 by independent particles, moved to HSE06's gap, without excitons, local fields, phonons or spin–orbit coupling", "program": "dft", "known_error": "In our tests on three crystals of molecules or rare-gas atoms the refractive index was 6 to 9% too high, partly because their relaxed cells are denser than the measured ones."}, "notes": ["Local fields, which are strong in a molecule or a molecular ion, would lower the index most along its bonds, and can halve the birefringence.", "The onsets rest on HSE06's gap, which is too narrow in such crystals, and leave out excitons, which lower a real edge and so take back much of that error, or reverse it. In our two tests, that gap lay 0.3 and 0.4 eV above the measured edge of absorption.", "Coordinates of k are in the reciprocal axes of the conventional cell.", "The remaining notes are on the crystal's structure and ground state.", "In a crystal of molecules, the gap in r²SCAN+rVV10 was typically 35 to 45% narrower than by G₀W₀ in our tests."], "values": {"refractive_index_at_long_wavelengths": 1.87, "electronic_permittivity": 3.49, "refractive_index_at_589_nm": 1.92, "refractive_index_at_589_nm_by_polarisation": {"at 21° from a": 1.7, "at 54° from c": 1.98, "at 36° from c": 2.07}, "birefringence_at_long_wavelengths": 0.317, "birefringence_at_589_nm": 0.363, "abbe_number": 22, "onset_of_direct_absorption_at_1_per_μm_eV": 4.1, "onset_above_band_gap_eV": 0.13, "onset_of_direct_absorption_at_10_per_μm_eV": 4.63, "direct_absorption_at_589_nm_per_μm": 0, "efficiency_of_an_ideal_solar_cell_0.5_μm_thick_by_direct_absorption_percent": 0.0}, "structure": {"cell": {"a": 6.839, "b": 9.651, "c": 12.692, "alpha": 71.04, "beta": 73.9, "gamma": 76.92}, "sites": [["C", "2i", 0.0093, 0.0645, 0.2128], ["C", "2i", 0.0356, 0.9233, 0.6764], ["C", "2i", 0.0697, 0.8158, 0.8682], ["C", "2i", 0.0808, 0.5073, 0.3265], ["C", "2i", 0.1419, 0.793, 0.6536], ["C", "2i", 0.1458, 0.9335, 0.1781], ["C", "2i", 0.1724, 0.6842, 0.8457], ["C", "2i", 0.207, 0.6691, 0.7362], ["C", "2i", 0.2245, 0.3786, 0.291], ["C", "2i", 0.295, 0.5246, 0.7098], ["C", "2i", 0.2755, 0.3739, 0.1781], ["C", "2i", 0.3052, 0.2558, 0.3699], ["C", "2i", 0.3849, 0.2477, 0.1484], ["C", "2i", 0.4081, 0.1276, 0.3412], ["C", "2i", 0.4441, 0.1187, 0.2296], ["C", "2i", 0.4681, 0.0265, 0.796], ["H", "2i", 0.0231, -0.0123, 0.3902], ["H", "2i", -0.0021, 0.4695, 0.4151], ["H", "2i", 0.0568, 0.8453, 0.1923], ["H", "2i", 0.1662, 0.5925, 0.3234], ["H", "2i", 0.2212, 0.5922, 0.914], ["H", "2i", 0.2144, 0.9651, 0.0868], ["H", "2i", 0.2185, 0.4686, 0.1146], ["H", "2i", 0.3578, 0.5395, 0.6186], ["H", "2i", 0.346, 0.0853, 0.7506], ["H", "2i", 0.4166, 0.4646, 0.7554], ["H", "2i", 0.4051, 0.013, 0.887], ["H", "2i", 0.4568, 0.0305, 0.406], ["S", "2i", 0.1074, 0.3956, 0.7598], ["S", "2i", 0.3473, 0.8421, 0.2566], ["Br", "2i", 0.2717, 0.2632, 0.5225], ["Br", "2i", 0.4471, 0.2555, 0.9906], ["F", "2i", 0.0394, 0.8279, 0.9749], ["F", "2i", 0.1737, 0.7833, 0.5459]], "relaxed_in": "r²SCAN+rVV10", "starting_structure": "a measured one from the Crystallography Open Database"}, "ground_state": {"method": "r²SCAN+rVV10", "program": "dft", "energy_above_hull_meV_per_atom": 193, "magnetic_order": "none"}, "notes_on_the_results": {"notes": ["Every transition is moved up by 0.80 eV, which makes the least direct gap 3.96 eV, as in HSE06. That is also its band gap.", "The transition across r²SCAN+rVV10's least direct gap, at the zone-boundary point k = (0, 0, 0.5), is weak: its Kane energy 2|p|²/m is 0.07 eV, as a mean over polarisations. That is summed over the 2 transitions within about 0.03 eV of the lowest. The first transition at that point whose mean Kane energy is 1 eV or more lies 0.87 eV higher.", "Some polarisation reaches 1 per μm at 4.07 eV, and at 4.21 eV all of them do, a spread of 0.14 eV. The first polarisation lies at 16° from b and the last at 57° from a, 79° apart.", "Up to 11 eV, the mean ε₂, smoothed by 0.1 eV, has 5 peaks, of which the lowest in energy and the most prominent are 3.8 at 5.0 eV, 4.9 at 5.7 eV, 3.7 at 9.1 eV and 3.6 at 10.5 eV.", "The remaining notes are on the crystal's structure and ground state.", "Its volume ends 5% smaller than in the measured structure from which it began. The calculation leaves out thermal and zero-point expansion."]}, "run_times": {"this_property": ["HSE06 single point with band energies (68 atoms, 8 k-points, bands at 6 k-points): 39 s on 32 vCPUs (Intel Xeon).", "r²SCAN+rVV10 single point with independent-particle optics (68 atoms, 24 k-points, 291 bands, k·p interpolation between the k-points): 1.7 min on 16 vCPUs (Intel Xeon).", "r²SCAN+rVV10 single point with independent-particle optics (68 atoms, 24 k-points, 1 k-point for the optics, 98 empty bands): 58 s on 16 vCPUs (Intel Xeon).", "Together these used 64 vCPU-minutes."]}}